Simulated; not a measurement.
{"formula": "FeB2", "space_group": "Pnma", "property": "surface energy and band edges", "of": {"face": "(1 1 0)", "termination": "B, with FeB at 1.09 Å beneath it as cut"}, "method": {"name": "r²SCAN on a slab, with HSE06 for the band edges that are marked so", "program": "dft", "known_error": "In our tests on ten faces, ionisation energies were on average 0.4 eV off in HSE06 and 0.8 in r²SCAN, and up to 1.1 and 1.7 too low (MgO), and seven faces' affinities 0.3 and 0.4 eV off on average, and up to 0.9 and 1.2; the surface energy is untested."}, "notes": ["The slab has no spin, so any moment that Fe would take up at the face is left out.", "The band edges given are the crystal's own.", "Broken B–B bonds may be left dangling, and a face that rebonds can have a far lower energy and other band edges.", "The surface stress is rough: in our test on one face of a metal, it went from 0.8 to 1.9 N/m with the mesh and the thickness.", "The cut isn't flat, but goes round some atoms.", "The cut breaks 47.8 Fe–B (2.01 to 2.16 Å) and 8.0 B–B (1.86 Å) bonds per nm², besides 15.9 Fe–Fe (2.57 Å) contacts, for the two new faces together.", "The slab is bare and stoichiometric. A learned potential (PET-OMat) chose its cut and starting positions, from which r²SCAN relaxed it, with its middle held. A reconstruction may have been missed.", "The remaining notes are on the crystal's structure and ground state.", "r²SCAN puts the magnetic metals Cr, Fe and Co too low in energy beside many of their compounds, so one that has been made can seem unstable, most of all where that element is among its competing phases.", "In an intermetallic compound, boride, carbide or silicide of a transition metal, the gap in r²SCAN can be too wide as well as too narrow."], "caution": "Some of these results are doubtful; see the notes after them.", "structure": {"cell": {"a": 4.788, "b": 4.775, "c": 3.714}, "sites": [["Fe", "4c", 0.0194, 0.25, 0.1248], ["B", "8d", 0.1615, 0.0687, 0.607]], "relaxed_in": "r²SCAN", "starting_structure": "a calculated one from the Materials Project", "slab": {"atoms": 72, "thickness_A": 20.3, "surface_cell": {"a": 3.71, "b": 6.76, "gamma": 90.0}}}, "values": {"surface_energy_J_per_m2": 2.97, "ionisation_energy_eV": 4.64, "electron_affinity_eV": 4.1, "ionisation_energy_hse06_eV": 5.09, "electron_affinity_hse06_eV": 3.92, "work_function_eV": 4.64, "gap_at_face_eV": 0.0, "tensile_surface_stress_averaged_over_directions_N_per_m": 2.1, "outer_atoms_move_out_from_slab_middle_A": {"B": -1.13}}, "ground_state": {"method": "r²SCAN", "program": "dft", "energy_above_hull_meV_per_atom": 40, "magnetic_order": "none"}, "notes_on_the_results": {"notes": ["Relaxing forms new B–B bonds of 1.71 Å in place of severed ones.", "It moves B atoms by up to 1.2 Å, so the values are of a face that has rearranged, and may no longer end as it was cut.", "The face has states of its own at the Fermi level. Moments or a larger reconstruction could open a gap and lower the energy.", "The band edges in HSE06 rest on its gap for the crystal, of 1.18 eV. If this gap lies between the filled and the empty d levels of Fe, HSE06 may overstate it, since in pyrite it sets such levels over 1 eV farther apart than GW does (Zhang and Jiang, 2021, Front. Chem. 9, 747972).", "HSE06 was run on a mesh that is coarse for a slab with no gap, so its band edges are less sure.", "Another cut of this face gives 2.97 J/m²."]}, "run_times": {"this_property": ["The learned potential PET-OMat, first guess at the structure, which DFT may not use (12 atoms): 8 s on 4 vCPUs (Intel Xeon).", "The learned potential PET-OMat, screening and relaxations of candidate slabs, 4 runs (at most 128 atoms): from 56 s (1 face) to 6.5 min (15 faces) on 16 vCPUs, summing to 10 min.", "r²SCAN relaxation in a fixed cell, 10 runs (cell with vacuum): from 15 s (36 atoms, 30 k-points, 5 steps) to 2.8 min (72 atoms, 60 k-points, 3 steps) on 16 vCPUs (Intel Xeon), summing to 10 min.", "r²SCAN single point, 11 runs: from 10 s (48 atoms, 18 k-points, cell with vacuum) to 2.6 min (60 atoms, 180 k-points, cell with vacuum) on 16 vCPUs, summing to 14 min.", "r²SCAN single point (36 atoms, 30 k-points, cell with vacuum): 56 s on 4 vCPUs (Intel Xeon).", "r²SCAN single point, 2 runs (12 atoms): 29 s (2,520 k-points) and 35 s (2,400 k-points) on 4 vCPUs (Intel Xeon 6975P-C).", "r²SCAN single point (48 atoms, 120 k-points, cell with vacuum): 4 s on one H100 GPU.", "HSE06 single point with band energies (12 atoms, 250 k-points, bands at 6 k-points): 22 s on 16 vCPUs (AMD EPYC).", "r²SCAN single point with band energies (12 atoms, 250 k-points, bands at 1 k-point): 10 s on 4 vCPUs (Intel Xeon).", "r²SCAN single point with band energies, 2 runs (72 atoms, 120 k-points, bands at 35 k-points, cell with vacuum): 2.8 to 4.3 min each on 16 vCPUs (Intel Xeon).", "HSE06 single point, 4 runs (cell with vacuum): from 2.2 min (48 atoms, 18 k-points) to 2.5 min (36 atoms, 30 k-points) on 16 vCPUs (Intel Xeon), summing to 9.6 min.", "r²SCAN relaxation in a fixed cell (48 atoms, 24 k-points, cell with vacuum, 7 steps): 20 s on 16 vCPUs (AMD EPYC).", "r²SCAN relaxation in a fixed cell (48 atoms, 60 k-points, cell with vacuum, 4 steps): 4 s on one H100 GPU.", "Together these used 14 vCPU-hours and 8 s of an H100.", "These runs were for 4 cuts of its faces together."]}}